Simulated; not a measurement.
{"material": "amorphous SiO₂/largely crystalline HfO₂ with an oxide layer of 50% Sm and 50% Te", "family": "dipole layers between amorphous silica and largely crystalline hafnia", "design": {"dopant": "Sm", "codopant": "Te", "share": 50}, "added_cations_1e14_per_cm2": {"Sm": 3.63, "Te": 3.63}, "method": "Learned potentials made this structure. NEP89 quenched the two films, and PET-MAD relaxed them, and then, with every mass set to 25 u, melted the middle of the stack at 5000 K, held it at 3200 K for 4.5 ps, cooled it to 1400 K in 9 ps and then to 100 K, and relaxed it. r²SCAN in our DFT code at 500 eV (PAW, Γ point, dipole correction) then relaxed it for up to 12 steps, towards 0.12 eV/Å. Atoms tagged 0 stayed where the potentials put them, and those tagged 2 moved as one body. The undoped stacks' and crystalline oxides' values were calculated beforehand in our DFT code, with the same PAW files. A threshold shift is the vacuum step of a blank, which is the same stack with a layer of HfO₂, less this stack's. The learned potential is poor for open 4f shells, so it melted Y in place of Sm, and only the DFT relaxation tells the two apart. There Sm is trivalent, with its 4f electrons held in the core, so their levels are left out of the gap.", "check_against_measurements": "This method missed its check: for six elements, differences between mean shifts were 0.32 V off, where 0.25 was allowed and predicting no change gives 0.44. That supports a large change's direction, and not its size. The other quantities are unchecked. No measured shift was compared for Sm. No measured shift was compared for Te.", "limits": "There is no silicon channel, gate metal or fixed charge, and the layer was put at the interface by hand. The potentials have no explicit long-range electrostatics. PET-MAD's energies favour large dipoles more than r²SCAN's do, so it probably exaggerates differences between layers. The slab's free faces can set its gap. The melt's height is fixed by an assumed volume for each oxide, which the added thickness mostly repeats.", "note": "This is one small glass. Its step scatters from glass to glass by 0.6 to 1.2 V, depending on the layer, so only the mean of many is a prediction. A state's shares are as our DFT code divides it among the atoms, and another division would give other shares.", "caution": "Some of these results are doubtful; see the notes after them.", "zero_of_the_shifts": "The blank only adds HfO₂ to HfO₂, which should shift nothing, yet its vacuum step lies 0.26 ± 0.05 V from that of the stack with no layer, for an unknown cause. So the zero of these shifts is unsure by about that much, and those from the blank were mostly more negative than the measured ones.", "threshold_shift_of_all_cells_V": {"mean": -0.492, "standard_error": 0.078, "cells": 128, "mean_from_the_stack_with_no_layer": -0.228}, "r2SCAN": {"vacuum_step_hafnia_less_silica_eV": -0.956, "slab_gap_eV": 3.812, "highest_filled_state_shares": {"O": 0.88, "Si": 0.02, "Hf": 0.01, "Te": 0.08, "Sm": 0.01}, "lowest_empty_state_shares": {"O": 0.45, "Si": 0.03, "Hf": 0.03, "Te": 0.44, "Sm": 0.05}, "threshold_shift_V": -0.95, "largest_force_left_eV_per_angstrom": 0.098, "dopants": {"Sm": {"effective_coordination_number": 5.26, "oxygen_bond_angstrom": 2.312, "share_of_its_oxygens_on_Si": 0.45, "share_of_its_oxygens_on_Hf": 0.6}, "Te": {"effective_coordination_number": 3.45, "oxygen_bond_angstrom": 1.945, "share_of_its_oxygens_on_Si": 0.31, "share_of_its_oxygens_on_Hf": 0.38}}, "Si_O_Si_bridges": 40, "oxygens_on_one_Si": 15, "O_O_bonds": 0}, "structure_from_the_learned_potentials": {"cell_angstrom": [10.5, 10.5, 30.0], "elements": "O O O O O Si O Si O O O O Si O Si O Si O Si O O O O Si O Si Si Si O Si O O O Si O Si Si O Si Si O O Si O O Si O Si O O O O O O O Si Si O O O O Si O O O O O O Si O O Si O Hf O O O O Hf Hf O O Hf O O Hf O O Hf O Hf O O O O O Hf O Hf O O O O O O O Hf O O O Hf Hf Hf O O Hf O Hf Hf O O O Hf Hf Hf O O O O O O Hf Hf Hf O O Hf O O O O O O Hf O Te O O O O Te Sm Te Sm O O O Sm O O O O O Sm Te O", "tags": "0001011101010110011000000001011011100000001011011100110001011111101111011222212112112211212122221211222212212112211212122211112221121112111112121111111111111111111111", "positions_angstrom": [[1.98, 3.914, 8.068], [7.871, 2.614, 8.186], [5.545, 5.747, 6.69], [5.396, 8.026, 10.493], [4.013, 0.08, 6.11], [1.838, 1.67, 12.173], [10.083, 7.156, 13.14], [10.061, 5.574, 12.798], [9.98, 6.447, 5.308], [6.488, 6.515, 12.739], [4.756, 4.007, 8.458], [6.889, 0.846, 12.4], [0.583, 4.335, 8.798], [6.829, 10.151, 9.918], [4.312, 8.861, 11.357], [0.914, 9.46, 9.048], [7.845, 2.907, 6.571], [0.659, 1.13, 13.196], [2.231, 10.218, 9.658], [8.814, 4.104, 6.05], [8.344, 1.584, 5.736], [6.611, 7.559, 8.367], [1.002, 4.284, 5.654], [5.262, 9.753, 6.726], [1.362, 9.98, 6.534], [8.335, 0.04, 6.258], [10.143, 5.045, 6.149], [5.16, 6.924, 13.619], [5.351, 8.254, 6.102], [1.917, 4.454, 11.27], [3.198, 2.026, 12.924], [2.798, 0.661, 8.362], [9.695, 4.663, 14.044], [6.125, 0.74, 10.998], [1.259, 3.006, 11.464], [9.176, 7.733, 5.947], [5.084, 4.227, 6.888], [10.095, 8.07, 7.243], [2.203, 3.553, 6.48], [0.196, 9.522, 7.599], [6.27, 3.27, 6.32], [4.989, 9.603, 8.313], [6.993, 0.702, 14.006], [9.394, 0.018, 7.513], [8.403, 1.728, 10.688], [4.999, 3.758, 10.104], [2.123, 1.965, 6.175], [5.786, 3.818, 17.192], [3.501, 2.418, 19.055], [8.733, 5.331, 11.778], [6.756, 10.362, 6.597], [8.835, 9.25, 5.329], [8.48, 6.9, 16.996], [0.211, 10.486, 18.838], [10.26, 2.956, 8.97], [2.582, 0.539, 6.762], [6.294, 7.138, 6.82], [2.996, 8.956, 10.382], [7.734, 7.048, 6.139], [3.564, 4.241, 10.93], [5.446, 2.19, 10.425], [7.117, 5.115, 12.138], [6.198, 4.659, 10.802], [1.207, 5.339, 12.455], [1.888, 0.66, 10.907], [10.331, 5.324, 7.751], [4.771, 10.404, 11.459], [1.087, 5.152, 10.055], [8.865, 2.32, 9.379], [6.906, 3.982, 13.302], [3.7, 4.014, 6.072], [6.06, 8.831, 9.275], [5.064, 5.27, 17.54], [1.781, 7.369, 23.164], [5.279, 0.686, 24.692], [0.031, 1.0, 22.865], [5.278, 3.493, 24.63], [1.935, 4.852, 20.55], [8.782, 2.119, 23.159], [5.068, 1.034, 19.238], [6.927, 0.292, 19.202], [1.779, 0.686, 24.687], [3.522, 3.603, 20.64], [5.132, 0.489, 17.167], [5.282, 8.746, 24.638], [5.282, 7.37, 23.168], [1.882, 5.285, 17.595], [5.166, 10.093, 20.763], [3.532, 10.035, 24.263], [0.137, 7.782, 18.958], [0.033, 10.037, 24.261], [8.324, 1.556, 14.473], [3.53, 1.001, 22.872], [8.781, 5.934, 24.689], [5.276, 5.933, 24.691], [7.035, 8.778, 22.686], [1.864, 1.082, 19.248], [0.031, 6.253, 22.87], [8.447, 3.466, 14.966], [1.746, 7.595, 21.027], [1.779, 5.933, 24.685], [3.53, 6.253, 22.869], [1.777, 3.493, 24.624], [7.03, 6.254, 22.876], [2.436, 3.963, 15.298], [3.524, 3.523, 22.674], [0.028, 4.782, 24.254], [5.219, 2.281, 21.017], [0.03, 8.773, 22.683], [8.714, 7.727, 20.915], [0.127, 3.629, 20.491], [3.527, 4.783, 24.256], [5.28, 2.119, 23.162], [8.889, 2.68, 20.905], [9.988, 3.102, 16.189], [7.032, 10.036, 24.268], [10.109, 5.308, 19.502], [1.78, 2.118, 23.156], [6.976, 9.128, 20.56], [1.784, 8.744, 24.633], [8.78, 3.495, 24.628], [0.026, 3.524, 22.671], [1.289, 3.449, 16.825], [1.558, 6.36, 19.274], [0.083, 9.045, 20.538], [6.121, 2.877, 18.476], [7.029, 3.527, 22.677], [7.031, 1.004, 22.878], [8.782, 8.745, 24.641], [5.372, 7.383, 15.162], [3.435, 10.273, 18.975], [7.029, 4.784, 24.26], [5.417, 6.445, 19.27], [3.475, 8.895, 20.526], [8.85, 10.179, 20.395], [8.786, 0.687, 24.689], [8.74, 6.761, 18.879], [1.755, 2.285, 21.035], [5.325, 7.61, 21.009], [7.072, 4.035, 16.265], [2.222, 1.575, 16.995], [3.54, 8.777, 22.682], [1.726, 7.164, 15.093], [8.782, 7.372, 23.169], [5.674, 1.552, 14.545], [8.82, 0.664, 18.613], [0.659, 2.754, 18.778], [4.257, 5.557, 13.805], [4.958, 4.924, 20.458], [10.111, 9.287, 14.382], [1.139, 8.211, 13.694], [3.307, 5.877, 15.871], [0.396, 0.434, 14.963], [6.947, 3.644, 20.441], [3.475, 7.313, 19.062], [4.227, 8.035, 12.76], [4.619, 3.104, 16.229], [7.175, 8.448, 16.271], [8.572, 9.894, 17.293], [7.267, 5.497, 19.419], [2.011, 9.962, 14.942], [1.787, 10.123, 20.804], [7.04, 9.73, 14.585], [4.623, 3.399, 13.725], [3.988, 1.207, 15.904], [6.786, 8.014, 18.83]]}, "structure_after_r2SCAN": {"cell_angstrom": [10.5, 10.5, 30.0], "elements": "O O O O O Si O Si O O O O Si O Si O Si O Si O O O O Si O Si Si Si O Si O O O Si O Si Si O Si Si O O Si O O Si O Si O O O O O O O Si Si O O O O Si O O O O O O Si O O Si O Hf O O O O Hf Hf O O Hf O O Hf O O Hf O Hf O O O O O Hf O Hf O O O O O O O Hf O O O Hf Hf Hf O O Hf O Hf Hf O O O Hf Hf Hf O O O O O O Hf Hf Hf O O Hf O O O O O O Hf O Te O O O O Te Sm Te Sm O O O Sm O O O O O Sm Te O", "tags": "0001011101010110011000000001011011100000001011011100110001011111101111011222212112112211212122221211222212212112211212122211112221121112111112121111111111111111111111", "positions_angstrom": [[1.98, 3.914, 8.068], [7.871, 2.614, 8.186], [5.545, 5.747, 6.69], [5.384, 8.034, 10.483], [4.013, 0.08, 6.11], [1.666, 1.614, 12.174], [9.884, 7.14, 12.976], [9.94, 5.553, 12.712], [9.98, 6.447, 5.308], [6.431, 6.485, 12.719], [4.756, 4.007, 8.458], [6.842, 0.931, 12.291], [0.583, 4.335, 8.798], [6.811, 10.159, 9.893], [4.278, 8.866, 11.32], [0.914, 9.46, 9.048], [7.845, 2.907, 6.571], [0.412, 1.147, 13.129], [2.212, 10.226, 9.652], [8.814, 4.104, 6.05], [8.344, 1.584, 5.736], [6.611, 7.559, 8.367], [1.002, 4.284, 5.654], [5.262, 9.753, 6.726], [1.362, 9.98, 6.534], [8.335, 0.04, 6.258], [10.143, 5.045, 6.149], [5.071, 6.913, 13.531], [5.351, 8.254, 6.102], [1.851, 4.438, 11.281], [3.007, 1.847, 12.996], [2.798, 0.661, 8.362], [9.565, 4.667, 13.968], [6.053, 0.739, 10.927], [1.197, 2.991, 11.459], [9.176, 7.733, 5.947], [5.084, 4.227, 6.888], [10.095, 8.07, 7.243], [2.203, 3.553, 6.48], [0.196, 9.522, 7.599], [6.27, 3.27, 6.32], [4.989, 9.603, 8.313], [6.921, 0.63, 13.869], [9.394, 0.018, 7.513], [8.506, 1.688, 10.692], [4.936, 3.739, 10.092], [2.123, 1.965, 6.175], [5.628, 3.594, 17.019], [3.444, 2.232, 18.856], [8.641, 5.267, 11.669], [6.756, 10.362, 6.597], [8.835, 9.25, 5.329], [8.478, 6.784, 16.804], [0.128, 10.335, 18.665], [10.26, 2.956, 8.97], [2.582, 0.539, 6.762], [6.294, 7.138, 6.82], [2.979, 8.953, 10.34], [7.734, 7.048, 6.139], [3.501, 4.174, 10.954], [5.392, 2.17, 10.345], [7.048, 5.077, 12.107], [6.108, 4.644, 10.794], [1.104, 5.327, 12.435], [1.788, 0.63, 10.896], [10.331, 5.324, 7.751], [4.718, 10.413, 11.417], [1.089, 5.162, 10.042], [8.875, 2.313, 9.377], [6.861, 3.941, 13.26], [3.7, 4.014, 6.072], [6.06, 8.828, 9.268], [4.907, 5.037, 17.367], [1.726, 7.198, 22.966], [5.223, 0.515, 24.494], [-0.025, 0.828, 22.668], [5.222, 3.322, 24.432], [1.881, 4.664, 20.359], [8.726, 1.948, 22.961], [5.005, 0.839, 19.041], [6.898, 0.178, 19.105], [1.723, 0.515, 24.489], [3.479, 3.415, 20.448], [5.193, 0.217, 17.003], [5.227, 8.575, 24.44], [5.227, 7.199, 22.97], [1.759, 5.125, 17.44], [5.089, 9.909, 20.563], [3.476, 9.863, 24.065], [0.073, 7.614, 18.778], [-0.023, 9.865, 24.064], [8.248, 1.454, 14.402], [3.475, 0.829, 22.674], [8.726, 5.762, 24.491], [5.221, 5.761, 24.494], [6.98, 8.607, 22.489], [1.81, 0.902, 19.015], [-0.025, 6.081, 22.672], [8.357, 3.396, 14.836], [1.693, 7.422, 20.835], [1.724, 5.761, 24.487], [3.475, 6.082, 22.671], [1.722, 3.322, 24.426], [6.975, 6.083, 22.678], [2.456, 3.946, 15.111], [3.469, 3.351, 22.476], [-0.027, 4.611, 24.056], [5.147, 2.106, 20.824], [-0.025, 8.602, 22.486], [8.646, 7.548, 20.721], [0.104, 3.439, 20.291], [3.472, 4.612, 24.058], [5.224, 1.947, 22.965], [8.899, 2.434, 20.734], [9.995, 3.01, 15.965], [6.977, 9.865, 24.07], [10.013, 5.125, 19.361], [1.724, 1.947, 22.958], [6.922, 8.958, 20.376], [1.729, 8.573, 24.435], [8.724, 3.323, 24.43], [-0.03, 3.353, 22.473], [1.305, 3.299, 16.605], [1.474, 6.179, 19.113], [0.03, 8.877, 20.346], [6.026, 2.649, 18.277], [6.974, 3.356, 22.479], [6.976, 0.832, 22.68], [8.727, 8.574, 24.443], [5.21, 7.339, 15.095], [3.374, 10.082, 18.746], [6.974, 4.612, 24.063], [5.34, 6.266, 19.052], [3.416, 8.714, 20.311], [8.802, 10.002, 20.224], [8.73, 0.516, 24.491], [8.675, 6.594, 18.68], [1.711, 2.097, 20.827], [5.26, 7.427, 20.794], [6.919, 3.848, 16.108], [2.183, 1.392, 16.752], [3.484, 8.605, 22.484], [1.45, 7.168, 14.932], [8.727, 7.201, 22.971], [5.586, 1.428, 14.443], [8.767, 0.572, 18.491], [0.616, 2.586, 18.558], [4.115, 5.595, 13.642], [4.882, 4.764, 20.243], [9.862, 9.251, 14.209], [0.919, 8.217, 13.519], [3.15, 5.995, 15.755], [0.153, 0.36, 14.856], [6.948, 3.458, 20.208], [3.391, 7.136, 18.821], [4.178, 8.07, 12.722], [4.464, 2.78, 16.139], [7.095, 8.376, 16.123], [8.502, 9.89, 17.108], [7.17, 5.33, 19.096], [1.748, 9.863, 14.707], [1.741, 9.945, 20.584], [6.921, 9.623, 14.328], [4.409, 3.369, 13.699], [4.014, 0.885, 15.734], [6.739, 7.868, 18.645]]}, "notes_on_the_results": {"known_limit": "Where our DFT code holds a lanthanide's 4f shell in the core, it uses pslibrary's PAW files with an added f projector. That projector was set by agreement with VASP, so a repeat in VASP isn't wholly independent. "}, "run_times": ["melt and quench of 2 cells with the learned potential PET-MAD, 64 runs (166 atoms): 2,149 to 7,914 s each on 4 vCPUs (AMD EPYC, Intel Xeon).", "r²SCAN relaxation in our DFT code, 128 runs (166 atoms): 129 to 959 s each on 16 vCPUs (AMD EPYC, Intel Xeon).", "HSE06 single point in our DFT code, 4 runs (166 atoms): 522 to 1,186 s each on 16 vCPUs (AMD EPYC, Intel Xeon)."]}